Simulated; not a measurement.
{"formula": "Zr6NiBi2", "space_group": "P-62m", "property": "surface energy and work function", "of": {"face": "(0 0 0 1)", "terminations": ["Zr3Ni, with Zr3Bi2 at 1.86 Å beneath it as cut", "Zr3Bi2, with Zr3Ni at 1.86 Å beneath it as cut"]}, "method": {"name": "r²SCAN on a slab", "program": "dft", "known_error": "In our r²SCAN tests, work functions were 0.2 eV too low on average and up to 0.7 (37 faces of 16 crystals), and five elements' mean surface energies within 21% of measurement; compounds' are untested."}, "notes": ["The slab has no spin, so any moment that Ni would take up at the face is left out.", "The surface stress is rough: in our test on one face of a metal, it went from 0.8 to 1.9 N/m with the mesh and the thickness.", "The cut breaks 28.0 Zr–Zr (3.29 to 3.72 Å), 11.2 Zr–Bi (3.05 Å) and 5.6 Zr–Ni (2.62 Å) bonds per nm², for the two new faces together.", "The slab's two sides differ, so its energy and stress are their means, and any pair of numbers is in the order of the terminations.", "The slab is bare and stoichiometric. A learned potential (PET-OMat) chose its cut and starting positions, from which r²SCAN relaxed it, with its middle held. A reconstruction may have been missed, and no other thickness was tried.", "The values leave out spin–orbit coupling."], "structure": {"cell": {"a": 7.87, "c": 3.718}, "sites": [["Zr", "3f", 0.3957, 0, 0], ["Zr", "3g", 0.7646, 0, 0.5], ["Ni", "1a", 0, 0, 0], ["Bi", "2d", "1/3", "2/3", 0.5]], "relaxed_in": "r²SCAN", "starting_structure": "a calculated one from the Materials Project", "slab": {"atoms": 27, "thickness_A": 11.2, "surface_cell": {"a": 7.87, "b": 7.87, "gamma": 120.0}}}, "values": {"mean_surface_energy_J_per_m2": 1.67, "work_function_eV": [3.26, 3.88], "mean_tensile_surface_stress_averaged_over_directions_N_per_m": 1.0, "outer_atoms_move_out_from_slab_middle_A": [{"Zr": -0.18, "Ni": -0.3}, {"Zr": -0.25, "Bi": 0.28}]}, "ground_state": {"method": "r²SCAN", "program": "dft", "energy_above_hull_meV_per_atom": 0, "magnetic_order": "none"}, "run_times": {"this_property": ["The learned potential PET-OMat, first guess at the structure, which DFT may not use (9 atoms): 11 s on 4 vCPUs (Intel Xeon).", "The learned potential PET-OMat, screening and relaxations of candidate slabs, 3 runs (at most 112 atoms): from 36 s (1 face) to 4.6 min (9 faces) on 16 vCPUs, summing to 6.0 min.", "r²SCAN relaxation in a fixed cell, 2 runs (cell with vacuum): 42 s (18 atoms, 50 k-points, 5 steps) and 46 s (27 atoms, 25 k-points, 6 steps) on 16 vCPUs (Intel Xeon).", "r²SCAN relaxation in a fixed cell (27 atoms, 30 k-points, cell with vacuum, 6 steps): 1.9 min on 4 vCPUs (Intel Xeon 6975P-C).", "r²SCAN single point, 2 runs (cell with vacuum): 34 s (18 atoms, 105 k-points) and 41 s (27 atoms, 49 k-points) on 16 vCPUs (Intel Xeon).", "r²SCAN single point, 4 runs: from 53 s (9 atoms, 882 k-points) to 3.7 min (27 atoms, 60 k-points, cell with vacuum) on 4 vCPUs (Intel Xeon), summing to 6.9 min.", "Together these used 2.9 vCPU-hours.", "These runs were for 3 cuts of its faces together."]}}